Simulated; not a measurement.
{"formula": "SrEu2Ti2O7", "space_group": "I4/mmm", "property": "refractive index and optical absorption", "method": {"name": "r²SCAN by independent particles, moved to HSE06's gap, without excitons, local fields, phonons or spin–orbit coupling", "program": "dft", "known_error": "We have no test on magnets, and in our tests on 54 other crystals with direct gaps over 1.2 eV, it missed the refractive index measured below the gap by 3% on average."}, "notes": ["The onsets share the error of HSE06's gap. In our tests on three rock-salt chalcogenides of divalent europium, HSE06's gap was 1 to 1.5 eV narrower than the measured one, and we have no test on its other compounds.", "The remaining notes are on the crystal's structure and ground state.", "r²SCAN can make the volume of a compound of divalent Eu 5% too small.", "r²SCAN puts europium's filled 4f states too high, so the real gap may be much wider than r²SCAN's.", "r²SCAN can choose the wrong magnetic order, or give one to a crystal that really has none."], "caution": "Some of these results are doubtful; see the notes after them.", "values": {"refractive_index_at_long_wavelengths": 3.55, "electronic_permittivity": 12.6, "refractive_index_at_589_nm": 1.46, "refractive_index_at_589_nm_by_polarisation": {"across c": 1.29, "along c": 1.79}, "birefringence_at_long_wavelengths": 0.529, "birefringence_at_589_nm": 0.513, "abbe_number": null, "onset_of_direct_absorption_at_1_per_μm_eV": 0.77, "onset_above_band_gap_eV": 0.18, "onset_of_direct_absorption_at_10_per_μm_eV": 0.88, "direct_absorption_at_589_nm_per_μm": 14, "efficiency_of_an_ideal_solar_cell_0.5_μm_thick_by_direct_absorption_percent": 16.6}, "structure": {"cell": {"a": 3.902, "c": 20.053}, "sites": [["Sr", "2a", 0, 0, 0], ["Eu", "4e", 0, 0, 0.1836], ["Ti", "4e", 0, 0, 0.4012], ["O", "2b", 0, 0, 0.5], ["O", "4e", 0, 0, 0.3023], ["O", "8g", 0, 0.5, 0.0988]], "relaxed_in": "r²SCAN", "starting_structure": "a calculated one from the Open Quantum Materials Database"}, "ground_state": {"method": "r²SCAN", "program": "dft", "energy_above_hull_meV_per_atom": 0, "magnetic_order": "antiferromagnetic"}, "notes_on_the_results": {"notes": ["Every transition is moved up by 0.57 eV, which makes the least direct gap 0.73 eV, as in HSE06. The band gap in HSE06 is 0.59 eV, and without phonons nothing is absorbed between the two.", "The transition across r²SCAN's least direct gap is forbidden or nearly so: its Kane energy 2|p|²/m is under 0.01 eV. No transition at that point up to 3.0 eV higher has a mean Kane energy of 1 eV.", "The polarisations' onsets lie close together: their spread, from where one reaches 1 per μm to where all do, is 0.05 eV.", "Up to 8 eV, the mean ε₂, smoothed by 0.1 eV, has peaks of 26 at 1.0 eV, 5.5 at 5.6 eV and 4.8 at 6.8 eV.", "Light of 589 nm lies above the direct gap, so the index there is the real part of a complex one, which we haven't tested and which can change fast with the wavelength. The mean index rises by 0.1591 from 656 to 486 nm, for an Abbe number of 2.9, which doesn't count, since the crystal absorbs at or near those wavelengths.", "Sunlight (AM1.5G) offers 62.9 mA/cm² above the band gap of 0.59 eV, of which a film 500 nm thick on a mirror, with no reflection at its front, absorbs 56.7 by direct transitions. With only the radiative loss of a perfect absorber with that gap, a film's efficiency would be 16.6%. That is as uncertain as the absorption near the edge.", "The shift exceeds the gap that it corrects, so the strength of the absorption near the edge is uncertain. Where that absorption is strong, the index is uncertain too, even at long wavelengths. In a magnet one shift for all transitions is crude, and those within an ion's own shell, which colour many such crystals, are missing. r²SCAN misplaces the f levels of Eu, so the transitions from or to them are unreliable.", "The order of its spins splits polarisations that the given structure makes alike, so the spread of the onsets is unsure, and the birefringence may owe something to that order."]}, "run_times": {"this_property": ["HSE06 single point with band energies, 3 runs (24 atoms, 20 k-points, bands at 4 k-points, spin-polarised): 23 to 74 s each on 16 vCPUs, summing to 2.5 min.", "PBEsol+U single point, 2 runs (24 atoms, 15 k-points, spin-polarised): 10 to 11 s each on 4 vCPUs (Intel Xeon).", "PBEsol+U search for the lowest filling of the orbitals (24 atoms, 15 k-points, spin-polarised, light settings): 18 s on 4 vCPUs (Intel Xeon).", "r²SCAN single point with independent-particle optics (24 atoms, 400 k-points, 100-point k-mesh for the optics, 256 bands, k·p interpolation between the k-points, spin-polarised): 4.0 min on 16 vCPUs (Intel Xeon).", "r²SCAN single point with independent-particle optics (24 atoms, 400 k-points, 1 k-point for the optics, 106 empty bands, spin-polarised): 5.0 min on 16 vCPUs (Intel Xeon).", "Together these used 3.1 vCPU-hours."]}}